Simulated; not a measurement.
{"formula": "Sr3Cu2O5", "space_group": "Immm", "property": "vacancy", "of": {"defect": "Sr vacancy", "charge": 0}, "method": {"name": "r²SCAN supercell, relaxed in a fixed cell", "program": "dft", "known_error": "In 25 pure metals the vacancy's energy was 0.3 eV from the measured one on average and up to 1.1 eV off, and five vacancies other than O's in compounds with a gap were 0.2 to 1.1 eV too low; no alloy or metallic compound was checked, and of magnetic compounds only two oxides, whose O vacancies were 0.3 and 0.9 eV too high."}, "notes": ["Those differ slightly, which adds to the error of any difference between the runs, and can by itself fail a check.", "Only the neutral defect was calculated, though in a crystal with a gap a charged one may cost less.", "An element's sites are numbered in the order in which the structure lists them.", "The remaining notes are on the crystal's structure and ground state.", "r²SCAN can choose the wrong magnetic order, or give one to a crystal that really has none."], "caution": "The crystal's structure or ground state is in some doubt; see the notes after the results.", "structure": {"cell": {"a": 3.483, "b": 3.917, "c": 20.451}, "sites": [["Sr", "2a", 0, 0, 0], ["Sr", "4i", 0, 0, 0.186], ["Cu", "4i", 0, 0, 0.4043], ["O", "2c", 0.5, 0.5, 0], ["O", "4i", 0, 0, 0.3091], ["O", "4j", 0.5, 0, 0.0954]], "relaxed_in": "r²SCAN", "starting_structure": "a calculated one, made by putting other elements into a structure from the Materials Project or the Crystallography Open Database and relaxing it with the learned potential PET-OMat"}, "values": {"formation_energy_with_its_atom_put_in_its_element_eV": null, "element_as": null, "change_of_net_moment_muB": null}, "ground_state": {"method": "r²SCAN", "program": "dft", "energy_above_hull_meV_per_atom": 3, "magnetic_order": "antiferromagnetic"}, "notes_on_the_results": {"notes": ["Its energy isn't settled. It changes the moments of atoms over 5.2 Å away by up to 0.8 μB, so the supercell has left the crystal's magnetic state. In a supercell of 80 atoms that repeats every 10.5 Å, the calculation gave 7.00 eV for the vacancy on Sr2, against fcc Sr (space group Fm-3m, ferromagnetic in r²SCAN, unlike the real metal; the moments lower that metal by about 8 meV per Sr atom). A lone vacancy's energy in this crystal may be very different, so nothing here counts as a value. A learned potential (PET-OMat) gave DFT its first guess. Eight further starting structures for DFT had a new bond between two of the vacancy's anions. Those gave no clearly lower form.", "The remaining notes are on the crystal's structure and ground state.", "Without a U, the gap in r²SCAN of a compound with moments on an open d shell can be several times too narrow."]}, "run_times": {"this_property": ["The learned potential PET-OMat, relaxations of a supercell with a vacancy (79 atoms, 2 defect positions): 53 s on 16 vCPUs (Intel Xeon).", "r²SCAN relaxation in a fixed cell, with its SCF unconverged (79 atoms, 12 k-points, spin-polarised): 12 min on 16 vCPUs (AMD EPYC).", "r²SCAN relaxation in a fixed cell (79 atoms, 12 k-points, spin-polarised, 5 steps): 31 min on 32 vCPUs (AMD EPYC).", "r²SCAN relaxation in a fixed cell, 5 runs (79 atoms, 12 k-points, spin-polarised): from 20 min (6 steps) to 69 min (15 steps) on 16 vCPUs (AMD EPYC), summing to 4.0 h.", "r²SCAN single point, 8 runs (spin-polarised): from 11 s (20 atoms, 48 k-points) to 3.5 min (79 atoms, 36 k-points) on 16 vCPUs (AMD EPYC), summing to 13 min.", "r²SCAN single point (79 atoms, 12 k-points, spin-polarised): 6.3 min on 16 vCPUs (AMD EPYC).", "r²SCAN relaxation in a fixed cell, 5 runs (12 k-points, spin-polarised): from 1.7 min (80 atoms, 5 steps) to 4.6 min (79 atoms, 11 steps) on 16 vCPUs (AMD EPYC), summing to 14 min.", "Together these used 93 vCPU-hours.", "Its runs, timed or not, include those on the perfect crystal, but not any shared ones behind its element's energy."]}}